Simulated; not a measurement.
{"series": "Adatoms at an A step (with a square microfacet) of Cu(111)", "what_changes": "the adatom", "about": "These values are gathered from the members' own records, and the series may have further members that aren't given here. A pair of members is compared in the methods that have both. The methods disagree on it if two put it in opposite orders, each by more than any stated margin, and it's otherwise too close to tell if one is within that margin. Signs are counted likewise. A percentage is null where the mean size is within the margin. Agreement between methods doesn't show that they're right.", "quantities": [{"quantity": "barrier for hopping along the step's foot, in eV", "methods_and_checks": ["Plane-wave PAW in the DFT code. Sites and paths were searched on a learned potential that was corrected to each member's first method, and were converged in every semilocal one, while any hybrid's values are single points. The steps lie only four to six rows apart, and wider terraces weren't tried. That, the slab's thinness and its k-mesh can each move a small value by a large part of itself. A barrier for hopping is the highest saddle on the lowest route that was found from the adatom's lowest site to a copy of it, less that site's energy. Against 5 measured barriers along steps, r²SCAN+rVV10's median error is 35% (0.27 eV), and against 10 measured Ehrlich–Schwoebel barriers it is 0.15 eV (120% of their mean size), with 0.68 eV the worst. PBEsol's are 39% and 136%, and RPBE's 30% and 98%. Always guessing the median measured value would err by 18% and 0.05 eV (44%), so both miss our marks. It was noticed afterwards that one measured descent probably counts from a trap at the step's brink. Counted so, r²SCAN+rVV10's median error falls to 0.10 eV (85%), which still misses. Real steps have kinks, at which descent can be easier."], "members": [{"member": "Mg", "r²SCAN+rVV10": 0.159, "PBEsol": 0.156, "RPBE": 0.15}, {"member": "Al", "r²SCAN+rVV10": 0.342, "PBEsol": 0.333, "RPBE": 0.314}, {"member": "Ti", "note": "Its own record lists a doubt, and the adatom is only metastable on the surface.", "r²SCAN+rVV10": 0.143, "PBEsol": 0.237, "RPBE": 0.197}, {"member": "Cr", "r²SCAN+rVV10": 0.195, "PBEsol": 0.237, "RPBE": 0.201}, {"member": "Mn", "r²SCAN+rVV10": 0.237, "PBEsol": 0.279, "RPBE": 0.24}, {"member": "Fe", "r²SCAN+rVV10": 0.277, "PBEsol": 0.341, "RPBE": 0.272}, {"member": "Co", "r²SCAN+rVV10": 0.335, "PBEsol": 0.428, "RPBE": 0.33}, {"member": "Ni", "r²SCAN+rVV10": 0.417, "PBEsol": 0.474, "RPBE": 0.418}, {"member": "Cu", "r²SCAN+rVV10": 0.348, "PBEsol": 0.355, "RPBE": 0.292}, {"member": "Zn", "r²SCAN+rVV10": 0.28, "PBEsol": 0.278, "RPBE": 0.209}, {"member": "Zr", "note": "Its own record lists a doubt, and the adatom is only metastable on the surface.", "r²SCAN+rVV10": 0.188, "PBEsol": 0.208, "RPBE": 0.208}, {"member": "Nb", "note": "Its own record lists a doubt, and the adatom is only metastable on the surface.", "r²SCAN+rVV10": 0.258, "PBEsol": 0.295, "RPBE": 0.273}, {"member": "Mo", "note": "Its own record lists a doubt, and the adatom is only metastable on the surface.", "r²SCAN+rVV10": 0.241, "PBEsol": 0.328, "RPBE": 0.263}, {"member": "Ru", "note": "Its own record lists a doubt, and the adatom is only metastable on the surface.", "r²SCAN+rVV10": 0.369, "PBEsol": 0.472, "RPBE": 0.398}, {"member": "Rh", "note": "Its own record lists a doubt, and the adatom is only metastable on the surface.", "r²SCAN+rVV10": 0.507, "PBEsol": 0.513, "RPBE": 0.465}, {"member": "Pd", "r²SCAN+rVV10": 0.385, "PBEsol": 0.399, "RPBE": 0.341}, {"member": "Ag", "r²SCAN+rVV10": 0.211, "PBEsol": 0.228, "RPBE": 0.168}, {"member": "In", "r²SCAN+rVV10": 0.154, "PBEsol": 0.157, "RPBE": 0.108}, {"member": "Sn", "r²SCAN+rVV10": 0.237, "PBEsol": 0.233, "RPBE": 0.207}, {"member": "Sb", "r²SCAN+rVV10": 0.343, "PBEsol": 0.342, "RPBE": 0.322}, {"member": "Hf", "note": "Its own record lists a doubt, and the adatom is only metastable on the surface.", "r²SCAN+rVV10": 0.247, "PBEsol": 0.261, "RPBE": 0.259}, {"member": "Ta", "note": "Its own record lists a doubt, and the adatom is only metastable on the surface.", "r²SCAN+rVV10": 0.308, "PBEsol": 0.342, "RPBE": 0.327}, {"member": "W", "note": "Its own record lists a doubt, and the adatom is only metastable on the surface.", "r²SCAN+rVV10": 0.38, "PBEsol": 0.445, "RPBE": 0.388}, {"member": "Ir", "note": "Its own record lists a doubt, and the adatom is only metastable on the surface.", "r²SCAN+rVV10": 0.624, "PBEsol": 0.626, "RPBE": 0.581}, {"member": "Pt", "note": "Its own record lists a doubt, and the adatom is only metastable on the surface.", "r²SCAN+rVV10": 0.522, "PBEsol": 0.529, "RPBE": 0.472}, {"member": "Au", "r²SCAN+rVV10": 0.308, "PBEsol": 0.323, "RPBE": 0.249}, {"member": "Bi", "r²SCAN+rVV10": 0.258, "PBEsol": 0.257, "RPBE": 0.241}], "agreement": {"margin": 0.02, "all methods": {"on_each_member's_sign": {"agree": 27, "disagree": 0}, "on_each_pair's_order": {"agree": 272, "disagree": 14, "too_close_to_tell": 65}}, "PBEsol against r²SCAN+rVV10": {"on_each_member's_sign": {"agree": 27, "disagree": 0}, "on_each_pair's_order": {"agree": 288, "disagree": 4, "too_close_to_tell": 59}, "mean_difference": 0.0297, "mean_absolute_difference_as_percent_of_the_mean_size": 10.2, "mean_absolute_difference_in_changes_between_members_as_percent_of_their_mean_size": 29.6}, "RPBE against r²SCAN+rVV10": {"on_each_member's_sign": {"agree": 27, "disagree": 0}, "on_each_pair's_order": {"agree": 285, "disagree": 10, "too_close_to_tell": 56}, "mean_difference": -0.0141, "mean_absolute_difference_as_percent_of_the_mean_size": 9.2, "mean_absolute_difference_in_changes_between_members_as_percent_of_their_mean_size": 28.6}}}, {"quantity": "Ehrlich–Schwoebel barrier, by a hop, in eV", "methods_and_checks": ["Plane-wave PAW in the DFT code. Sites and paths were searched on a learned potential that was corrected to each member's first method, and were converged in every semilocal one, while any hybrid's values are single points. The steps lie only four to six rows apart, and wider terraces weren't tried. That, the slab's thinness and its k-mesh can each move a small value by a large part of itself. An Ehrlich–Schwoebel barrier is the descent's saddle less that of the terrace's hop. Against 5 measured barriers along steps, r²SCAN+rVV10's median error is 35% (0.27 eV), and against 10 measured Ehrlich–Schwoebel barriers it is 0.15 eV (120% of their mean size), with 0.68 eV the worst. PBEsol's are 39% and 136%, and RPBE's 30% and 98%. Always guessing the median measured value would err by 18% and 0.05 eV (44%), so both miss our marks. It was noticed afterwards that one measured descent probably counts from a trap at the step's brink. Counted so, r²SCAN+rVV10's median error falls to 0.10 eV (85%), which still misses. Real steps have kinks, at which descent can be easier."], "members": [{"member": "Mg", "r²SCAN+rVV10": 0.494, "PBEsol": 0.475, "RPBE": 0.365}, {"member": "Al", "r²SCAN+rVV10": 0.418, "PBEsol": 0.413, "RPBE": 0.347}, {"member": "Ti", "note": "Its own record lists a doubt, and the adatom is only metastable on the surface.", "r²SCAN+rVV10": 0.845, "PBEsol": 0.947, "RPBE": 0.772}, {"member": "Cr", "r²SCAN+rVV10": 0.598, "PBEsol": 0.634, "RPBE": 0.506}, {"member": "Mn", "r²SCAN+rVV10": 0.552, "PBEsol": 0.598, "RPBE": 0.459}, {"member": "Fe", "r²SCAN+rVV10": 0.69, "PBEsol": 0.72, "RPBE": 0.554}, {"member": "Co", "r²SCAN+rVV10": 0.649, "PBEsol": 0.707, "RPBE": 0.519}, {"member": "Ni", "r²SCAN+rVV10": 0.582, "PBEsol": 0.781, "RPBE": 0.59}, {"member": "Cu", "r²SCAN+rVV10": 0.576, "PBEsol": 0.552, "RPBE": 0.411}, {"member": "Zn", "r²SCAN+rVV10": 0.236, "PBEsol": 0.222, "RPBE": 0.092}, {"member": "Zr", "note": "Its own record lists a doubt, and the adatom is only metastable on the surface.", "r²SCAN+rVV10": 1.033, "PBEsol": 1.226, "RPBE": 1.022}, {"member": "Nb", "note": "Its own record lists a doubt, and the adatom is only metastable on the surface.", "r²SCAN+rVV10": 0.854, "PBEsol": 1.016, "RPBE": 0.806}, {"member": "Mo", "note": "Its own record lists a doubt, and the adatom is only metastable on the surface.", "r²SCAN+rVV10": 0.632, "PBEsol": 0.743, "RPBE": 0.56}, {"member": "Ru", "note": "Its own record lists a doubt, and the adatom is only metastable on the surface.", "r²SCAN+rVV10": 0.84, "PBEsol": 0.913, "RPBE": 0.704}, {"member": "Rh", "note": "Its own record lists a doubt, and the adatom is only metastable on the surface.", "r²SCAN+rVV10": 0.782, "PBEsol": 0.952, "RPBE": 0.732}, {"member": "Pd", "r²SCAN+rVV10": 0.75, "PBEsol": 0.749, "RPBE": 0.586}, {"member": "Ag", "r²SCAN+rVV10": 0.505, "PBEsol": 0.481, "RPBE": 0.339}, {"member": "In", "r²SCAN+rVV10": 0.261, "PBEsol": 0.247, "RPBE": 0.189}, {"member": "Sn", "r²SCAN+rVV10": 0.448, "PBEsol": 0.445, "RPBE": 0.378}, {"member": "Sb", "r²SCAN+rVV10": 0.515, "PBEsol": 0.513, "RPBE": 0.424}, {"member": "Hf", "note": "Its own record lists a doubt, and the adatom is only metastable on the surface.", "r²SCAN+rVV10": 1.137, "PBEsol": 1.163, "RPBE": 1.013}, {"member": "Ta", "note": "Its own record lists a doubt, and the adatom is only metastable on the surface.", "r²SCAN+rVV10": 1.044, "PBEsol": 1.164, "RPBE": 0.933}, {"member": "W", "note": "Its own record lists a doubt, and the adatom is only metastable on the surface.", "r²SCAN+rVV10": 0.708, "PBEsol": 0.861, "RPBE": 0.613}, {"member": "Ir", "note": "Its own record lists a doubt, and the adatom is only metastable on the surface.", "r²SCAN+rVV10": 0.875, "PBEsol": 1.107, "RPBE": 0.836}, {"member": "Pt", "note": "Its own record lists a doubt, and the adatom is only metastable on the surface.", "r²SCAN+rVV10": 0.895, "PBEsol": 0.861, "RPBE": 0.691}, {"member": "Au", "r²SCAN+rVV10": 0.375, "PBEsol": 0.372, "RPBE": 0.21}, {"member": "Bi", "r²SCAN+rVV10": 0.504, "PBEsol": 0.505, "RPBE": 0.411}], "agreement": {"margin": 0.02, "all methods": {"on_each_member's_sign": {"agree": 27, "disagree": 0}, "on_each_pair's_order": {"agree": 312, "disagree": 14, "too_close_to_tell": 25}}, "PBEsol against r²SCAN+rVV10": {"on_each_member's_sign": {"agree": 27, "disagree": 0}, "on_each_pair's_order": {"agree": 319, "disagree": 13, "too_close_to_tell": 19}, "mean_difference": 0.0581, "mean_absolute_difference_as_percent_of_the_mean_size": 10.4, "mean_absolute_difference_in_changes_between_members_as_percent_of_their_mean_size": 34.0}, "RPBE against r²SCAN+rVV10": {"on_each_member's_sign": {"agree": 27, "disagree": 0}, "on_each_pair's_order": {"agree": 317, "disagree": 10, "too_close_to_tell": 24}, "mean_difference": -0.101, "mean_absolute_difference_as_percent_of_the_mean_size": 15.5, "mean_absolute_difference_in_changes_between_members_as_percent_of_their_mean_size": 21.9}}}, {"quantity": "Ehrlich–Schwoebel barrier, by exchange, in eV", "methods_and_checks": ["Plane-wave PAW in the DFT code. Sites and paths were searched on a learned potential that was corrected to each member's first method, and were converged in every semilocal one, while any hybrid's values are single points. The steps lie only four to six rows apart, and wider terraces weren't tried. That, the slab's thinness and its k-mesh can each move a small value by a large part of itself. An Ehrlich–Schwoebel barrier is the descent's saddle less that of the terrace's hop. Against 5 measured barriers along steps, r²SCAN+rVV10's median error is 35% (0.27 eV), and against 10 measured Ehrlich–Schwoebel barriers it is 0.15 eV (120% of their mean size), with 0.68 eV the worst. PBEsol's are 39% and 136%, and RPBE's 30% and 98%. Always guessing the median measured value would err by 18% and 0.05 eV (44%), so both miss our marks. It was noticed afterwards that one measured descent probably counts from a trap at the step's brink. Counted so, r²SCAN+rVV10's median error falls to 0.10 eV (85%), which still misses. Real steps have kinks, at which descent can be easier."], "members": [{"member": "Mg", "r²SCAN+rVV10": 0.581, "PBEsol": 0.572, "RPBE": 0.413}, {"member": "Al", "r²SCAN+rVV10": 0.097, "PBEsol": 0.102, "RPBE": 0.039}, {"member": "Ti", "note": "Its own record lists a doubt, and the adatom is only metastable on the surface.", "r²SCAN+rVV10": 0.476, "PBEsol": 0.28, "RPBE": 0.238}, {"member": "Cr", "r²SCAN+rVV10": 0.547, "PBEsol": 0.462, "RPBE": 0.389}, {"member": "Mn", "r²SCAN+rVV10": 0.435, "PBEsol": 0.363, "RPBE": 0.29}, {"member": "Fe", "r²SCAN+rVV10": 0.322, "PBEsol": 0.222, "RPBE": 0.227}, {"member": "Co", "r²SCAN+rVV10": 0.329, "PBEsol": 0.215, "RPBE": 0.231}, {"member": "Ni", "r²SCAN+rVV10": 0.295, "PBEsol": 0.186, "RPBE": 0.165}, {"member": "Cu", "r²SCAN+rVV10": 0.369, "PBEsol": 0.363, "RPBE": 0.328}, {"member": "Zn", "r²SCAN+rVV10": 0.324, "PBEsol": 0.334, "RPBE": 0.313}, {"member": "Zr", "note": "Its own record lists a doubt, and the adatom is only metastable on the surface.", "r²SCAN+rVV10": 0.246, "PBEsol": 0.165, "RPBE": 0.088}, {"member": "Nb", "note": "Its own record lists a doubt, and the adatom is only metastable on the surface.", "r²SCAN+rVV10": 0.191, "PBEsol": 0.075, "RPBE": 0.056}, {"member": "Mo", "note": "Its own record lists a doubt, and the adatom is only metastable on the surface.", "r²SCAN+rVV10": 0.363, "PBEsol": 0.157, "RPBE": 0.202}, {"member": "Ru", "note": "Its own record lists a doubt, and the adatom is only metastable on the surface.", "r²SCAN+rVV10": 0.121, "PBEsol": -0.079, "RPBE": -0.024}, {"member": "Rh", "note": "Its own record lists a doubt, and the adatom is only metastable on the surface.", "r²SCAN+rVV10": -0.053, "PBEsol": -0.089, "RPBE": -0.088}, {"member": "Pd", "r²SCAN+rVV10": 0.192, "PBEsol": 0.187, "RPBE": 0.184}, {"member": "Ag", "r²SCAN+rVV10": 0.501, "PBEsol": 0.485, "RPBE": 0.459}, {"member": "In", "r²SCAN+rVV10": 0.385, "PBEsol": 0.377, "RPBE": 0.38}, {"member": "Sn", "r²SCAN+rVV10": 0.15, "PBEsol": 0.151, "RPBE": 0.103}, {"member": "Sb", "r²SCAN+rVV10": -0.013, "PBEsol": -0.007, "RPBE": -0.059}, {"member": "Hf", "note": "Its own record lists a doubt, and the adatom is only metastable on the surface.", "r²SCAN+rVV10": 0.11, "PBEsol": 0.085, "RPBE": 0.034}, {"member": "Ta", "note": "Its own record lists a doubt, and the adatom is only metastable on the surface.", "r²SCAN+rVV10": 0.004, "PBEsol": -0.048, "RPBE": -0.073}, {"member": "W", "note": "Its own record lists a doubt, and the adatom is only metastable on the surface.", "r²SCAN+rVV10": -0.012, "PBEsol": -0.113, "RPBE": -0.081}, {"member": "Ir", "note": "Its own record lists a doubt, and the adatom is only metastable on the surface.", "r²SCAN+rVV10": -0.319, "PBEsol": -0.33, "RPBE": -0.305}, {"member": "Pt", "note": "Its own record lists a doubt, and the adatom is only metastable on the surface.", "r²SCAN+rVV10": -0.104, "PBEsol": -0.106, "RPBE": -0.085}, {"member": "Au", "r²SCAN+rVV10": 0.2, "PBEsol": 0.209, "RPBE": 0.22}, {"member": "Bi", "r²SCAN+rVV10": 0.112, "PBEsol": 0.115, "RPBE": 0.045}], "agreement": {"margin": 0.02, "all methods": {"on_each_member's_sign": {"agree": 23, "disagree": 1, "too_close_to_tell": 3}, "on_each_pair's_order": {"agree": 293, "disagree": 25, "too_close_to_tell": 33}}, "PBEsol against r²SCAN+rVV10": {"on_each_member's_sign": {"agree": 23, "disagree": 1, "too_close_to_tell": 3}, "on_each_pair's_order": {"agree": 302, "disagree": 21, "too_close_to_tell": 28}, "mean_difference": -0.0561, "mean_absolute_difference_as_percent_of_the_mean_size": 23.1, "mean_absolute_difference_in_changes_between_members_as_percent_of_their_mean_size": 29.6}, "RPBE against r²SCAN+rVV10": {"on_each_member's_sign": {"agree": 23, "disagree": 1, "too_close_to_tell": 3}, "on_each_pair's_order": {"agree": 300, "disagree": 17, "too_close_to_tell": 34}, "mean_difference": -0.08, "mean_absolute_difference_as_percent_of_the_mean_size": 33.1, "mean_absolute_difference_in_changes_between_members_as_percent_of_their_mean_size": 31.3}}}, {"quantity": "energy at the step's foot, from the terrace, in eV", "methods_and_checks": ["Plane-wave PAW in the DFT code. Sites and paths were searched on a learned potential that was corrected to each member's first method, and were converged in every semilocal one, while any hybrid's values are single points. The steps lie only four to six rows apart, and wider terraces weren't tried. That, the slab's thinness and its k-mesh can each move a small value by a large part of itself. It is negative where the step's foot binds the adatom more strongly than the terrace does. It wasn't checked against measurements."], "members": [{"member": "Mg", "r²SCAN+rVV10": -0.492, "PBEsol": -0.502, "RPBE": -0.432}, {"member": "Al", "r²SCAN+rVV10": -0.845, "PBEsol": -0.843, "RPBE": -0.719}, {"member": "Ti", "note": "Its own record lists a doubt, and the adatom is only metastable on the surface.", "r²SCAN+rVV10": -0.704, "PBEsol": -0.949, "RPBE": -0.719}, {"member": "Cr", "r²SCAN+rVV10": -0.59, "PBEsol": -0.669, "RPBE": -0.514}, {"member": "Mn", "r²SCAN+rVV10": -0.637, "PBEsol": -0.714, "RPBE": -0.562}, {"member": "Fe", "r²SCAN+rVV10": -0.671, "PBEsol": -0.807, "RPBE": -0.582}, {"member": "Co", "r²SCAN+rVV10": -0.767, "PBEsol": -0.875, "RPBE": -0.643}, {"member": "Ni", "r²SCAN+rVV10": -0.763, "PBEsol": -0.911, "RPBE": -0.728}, {"member": "Cu", "r²SCAN+rVV10": -0.658, "PBEsol": -0.658, "RPBE": -0.481}, {"member": "Zn", "r²SCAN+rVV10": -0.562, "PBEsol": -0.554, "RPBE": -0.372}, {"member": "Zr", "note": "Its own record lists a doubt, and the adatom is only metastable on the surface.", "r²SCAN+rVV10": -1.069, "PBEsol": -1.139, "RPBE": -0.974}, {"member": "Nb", "note": "Its own record lists a doubt, and the adatom is only metastable on the surface.", "r²SCAN+rVV10": -1.018, "PBEsol": -1.167, "RPBE": -0.904}, {"member": "Mo", "note": "Its own record lists a doubt, and the adatom is only metastable on the surface.", "r²SCAN+rVV10": -0.782, "PBEsol": -1.007, "RPBE": -0.715}, {"member": "Ru", "note": "Its own record lists a doubt, and the adatom is only metastable on the surface.", "r²SCAN+rVV10": -0.979, "PBEsol": -1.188, "RPBE": -0.898}, {"member": "Rh", "note": "Its own record lists a doubt, and the adatom is only metastable on the surface.", "r²SCAN+rVV10": -1.164, "PBEsol": -1.168, "RPBE": -0.945}, {"member": "Pd", "r²SCAN+rVV10": -0.88, "PBEsol": -0.887, "RPBE": -0.671}, {"member": "Ag", "r²SCAN+rVV10": -0.505, "PBEsol": -0.514, "RPBE": -0.315}, {"member": "In", "r²SCAN+rVV10": -0.596, "PBEsol": -0.592, "RPBE": -0.394}, {"member": "Sn", "r²SCAN+rVV10": -0.908, "PBEsol": -0.895, "RPBE": -0.723}, {"member": "Sb", "r²SCAN+rVV10": -0.961, "PBEsol": -0.963, "RPBE": -0.779}, {"member": "Hf", "note": "Its own record lists a doubt, and the adatom is only metastable on the surface.", "r²SCAN+rVV10": -1.156, "PBEsol": -1.139, "RPBE": -0.975}, {"member": "Ta", "note": "Its own record lists a doubt, and the adatom is only metastable on the surface.", "r²SCAN+rVV10": -1.203, "PBEsol": -1.306, "RPBE": -1.062}, {"member": "W", "note": "Its own record lists a doubt, and the adatom is only metastable on the surface.", "r²SCAN+rVV10": -1.11, "PBEsol": -1.288, "RPBE": -0.976}, {"member": "Ir", "note": "Its own record lists a doubt, and the adatom is only metastable on the surface.", "r²SCAN+rVV10": -1.344, "PBEsol": -1.341, "RPBE": -1.09}, {"member": "Pt", "note": "Its own record lists a doubt, and the adatom is only metastable on the surface.", "r²SCAN+rVV10": -1.101, "PBEsol": -1.098, "RPBE": -0.857}, {"member": "Au", "r²SCAN+rVV10": -0.664, "PBEsol": -0.669, "RPBE": -0.423}, {"member": "Bi", "r²SCAN+rVV10": -0.861, "PBEsol": -0.866, "RPBE": -0.693}], "agreement": {"margin": 0.02, "all methods": {"on_each_member's_sign": {"agree": 27, "disagree": 0}, "on_each_pair's_order": {"agree": 290, "disagree": 36, "too_close_to_tell": 25}}, "PBEsol against r²SCAN+rVV10": {"on_each_member's_sign": {"agree": 27, "disagree": 0}, "on_each_pair's_order": {"agree": 299, "disagree": 27, "too_close_to_tell": 25}, "mean_difference": -0.0637, "mean_absolute_difference_as_percent_of_the_mean_size": 7.9, "mean_absolute_difference_in_changes_between_members_as_percent_of_their_mean_size": 32.7}, "RPBE against r²SCAN+rVV10": {"on_each_member's_sign": {"agree": 27, "disagree": 0}, "on_each_pair's_order": {"agree": 304, "disagree": 19, "too_close_to_tell": 28}, "mean_difference": 0.142, "mean_absolute_difference_as_percent_of_the_mean_size": 16.9, "mean_absolute_difference_in_changes_between_members_as_percent_of_their_mean_size": 29.2}}}, {"quantity": "adsorption energy at the step's foot, in eV", "methods_and_checks": ["Plane-wave PAW in the DFT code. Sites and paths were searched on a learned potential that was corrected to each member's first method, and were converged in every semilocal one, while any hybrid's values are single points. The steps lie only four to six rows apart, and wider terraces weren't tried. That, the slab's thinness and its k-mesh can each move a small value by a large part of itself. An adsorption energy is from the clean slab and the free atom, and is negative where the atom binds. Against 26 measured adsorption energies of metal atoms, nearly all on metals, r²SCAN+rVV10's median error is 26% (0.53 eV; always guessing the measured median gives 15%), and it binds too strongly in 21. That misses our mark of 10%."], "members": [{"member": "Mg", "r²SCAN+rVV10": -2.551, "PBEsol": -2.463, "RPBE": -1.772}, {"member": "Al", "r²SCAN+rVV10": -4.246, "PBEsol": -4.302, "RPBE": -3.426}, {"member": "Ti", "note": "Its own record lists a doubt, and the adatom is only metastable on the surface.", "r²SCAN+rVV10": -4.152, "PBEsol": -4.87, "RPBE": -3.718}, {"member": "Cr", "r²SCAN+rVV10": -3.007, "PBEsol": -3.242, "RPBE": -2.424}, {"member": "Mn", "r²SCAN+rVV10": -3.351, "PBEsol": -3.593, "RPBE": -2.607}, {"member": "Fe", "r²SCAN+rVV10": -3.711, "PBEsol": -4.09, "RPBE": -2.94}, {"member": "Co", "r²SCAN+rVV10": -3.911, "PBEsol": -4.219, "RPBE": -3.031}, {"member": "Ni", "r²SCAN+rVV10": -3.919, "PBEsol": -4.591, "RPBE": -3.361}, {"member": "Cu", "r²SCAN+rVV10": -3.845, "PBEsol": -3.775, "RPBE": -2.805}, {"member": "Zn", "r²SCAN+rVV10": -2.08, "PBEsol": -1.971, "RPBE": -1.086}, {"member": "Zr", "note": "Its own record lists a doubt, and the adatom is only metastable on the surface.", "r²SCAN+rVV10": -5.271, "PBEsol": -6.076, "RPBE": -4.673}, {"member": "Nb", "note": "Its own record lists a doubt, and the adatom is only metastable on the surface.", "r²SCAN+rVV10": -4.548, "PBEsol": -5.271, "RPBE": -3.959}, {"member": "Mo", "note": "Its own record lists a doubt, and the adatom is only metastable on the surface.", "r²SCAN+rVV10": -3.345, "PBEsol": -3.924, "RPBE": -2.756}, {"member": "Ru", "note": "Its own record lists a doubt, and the adatom is only metastable on the surface.", "r²SCAN+rVV10": -4.482, "PBEsol": -5.19, "RPBE": -3.708}, {"member": "Rh", "note": "Its own record lists a doubt, and the adatom is only metastable on the surface.", "r²SCAN+rVV10": -4.743, "PBEsol": -5.5, "RPBE": -4.054}, {"member": "Pd", "r²SCAN+rVV10": -4.486, "PBEsol": -4.412, "RPBE": -3.227}, {"member": "Ag", "r²SCAN+rVV10": -3.227, "PBEsol": -3.136, "RPBE": -2.144}, {"member": "In", "r²SCAN+rVV10": -3.514, "PBEsol": -3.504, "RPBE": -2.554}, {"member": "Sn", "r²SCAN+rVV10": -4.539, "PBEsol": -4.632, "RPBE": -3.565}, {"member": "Sb", "r²SCAN+rVV10": -4.309, "PBEsol": -4.51, "RPBE": -3.389}, {"member": "Hf", "note": "Its own record lists a doubt, and the adatom is only metastable on the surface.", "r²SCAN+rVV10": -5.68, "PBEsol": -6.125, "RPBE": -4.693}, {"member": "Ta", "note": "Its own record lists a doubt, and the adatom is only metastable on the surface.", "r²SCAN+rVV10": -5.446, "PBEsol": -6.12, "RPBE": -4.553}, {"member": "W", "note": "Its own record lists a doubt, and the adatom is only metastable on the surface.", "r²SCAN+rVV10": -4.338, "PBEsol": -5.009, "RPBE": -3.67}, {"member": "Ir", "note": "Its own record lists a doubt, and the adatom is only metastable on the surface.", "r²SCAN+rVV10": -5.714, "PBEsol": -6.421, "RPBE": -4.841}, {"member": "Pt", "note": "Its own record lists a doubt, and the adatom is only metastable on the surface.", "r²SCAN+rVV10": -5.945, "PBEsol": -6.117, "RPBE": -4.771}, {"member": "Au", "r²SCAN+rVV10": -4.123, "PBEsol": -3.99, "RPBE": -2.867}, {"member": "Bi", "r²SCAN+rVV10": -3.895, "PBEsol": -4.175, "RPBE": -3.073}], "agreement": {"margin": 0.02, "all methods": {"on_each_member's_sign": {"agree": 27, "disagree": 0}, "on_each_pair's_order": {"agree": 316, "disagree": 26, "too_close_to_tell": 9}}, "PBEsol against r²SCAN+rVV10": {"on_each_member's_sign": {"agree": 27, "disagree": 0}, "on_each_pair's_order": {"agree": 322, "disagree": 21, "too_close_to_tell": 8}, "mean_difference": -0.328, "mean_absolute_difference_as_percent_of_the_mean_size": 8.9, "mean_absolute_difference_in_changes_between_members_as_percent_of_their_mean_size": 35.6}, "RPBE against r²SCAN+rVV10": {"on_each_member's_sign": {"agree": 27, "disagree": 0}, "on_each_pair's_order": {"agree": 322, "disagree": 22, "too_close_to_tell": 7}, "mean_difference": 0.841, "mean_absolute_difference_as_percent_of_the_mean_size": 20.2, "mean_absolute_difference_in_changes_between_members_as_percent_of_their_mean_size": 23.4}}}]}